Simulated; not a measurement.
{"formula": "Sc2Ni2Sn", "space_group": "P4/mbm", "property": "vacancy", "of": {"defect": "Sn vacancy", "ends_as": "Ni on Sn's site beside a vacancy of Ni", "charge": 0}, "method": {"name": "r²SCAN supercell, relaxed in a fixed cell", "program": "dft", "known_error": "In 25 pure metals the vacancy's energy was 0.3 eV from the measured one on average and up to 1.1 eV off; no alloy or metallic compound was checked, and of magnetic compounds only two oxides, whose O vacancies were 0.3 and 0.9 eV too high."}, "notes": ["It is in a supercell of 60 atoms that repeats every 10.0 Å.", "In the compound the chemical potential of Sn is at most its element's, and wherever it is lower, the vacancy costs less by as much.", "The values leave out spin–orbit coupling."], "caution": "The crystal's structure or ground state is in some doubt; see the notes after the results.", "structure": {"cell": {"a": 7.08, "c": 3.356}, "sites": [["Sc", "4g", 0.1693, 0.6693, 0], ["Ni", "4h", 0.3762, 0.8762, 0.5], ["Sn", "2b", 0, 0, 0.5]], "relaxed_in": "r²SCAN", "starting_structure": "a measured one from the Crystallography Open Database"}, "values": {"formation_energy_with_its_atom_put_in_its_element_eV": 2.33, "the_same_with_no_atom_moved_eV": 3.19, "element_as": "grey Sn (space group Fd-3m)", "change_of_net_moment_muB": 0.0}, "ground_state": {"method": "r²SCAN", "program": "dft", "energy_above_hull_meV_per_atom": 12, "magnetic_order": "none"}, "notes_on_the_results": {"notes": ["Relaxing moves the nearest atoms: 4 Ni by between 2.65 Å inwards and 0.04 Å outwards; 8 Sc by 0.11 Å inwards on average; 2 Sn by 0.03 Å inwards. One Ni atom moves into the empty site and leaves its own, so the defect is an antisite beside a vacancy of Ni. The distances that shorten by 0.4 Å or more, to under 3.6 Å, are 4 Ni–Sc from 5.29 to 2.91 Å, 1 Ni–Ni from 5.61 to 2.69 Å, 2 Ni–Ni from 3.97 to 2.75 Å and 2 Ni–Sn from 4.37 to 3.33 Å.", "A learned potential (PET-OMat) gave DFT its first guess. It also pushed the atoms around this vacancy to look for other minima, and the lowest that it reached in that way led DFT to the form that counts. Such a search can miss a still lower one. Also relaxed: the same site from its first guess, 0.71 eV higher (its largest move is Ni's 0.13 Å). That comparison is only on the relaxation's coarser k-points.", "The remaining notes are on the crystal's structure and ground state.", "Learned potentials relaxed some other structures of this formula and put them higher, and DFT didn't calculate them, so one may still be lower."]}, "run_times": {"this_property": ["The learned potential PET-OMat, relaxations of a supercell with a vacancy (59 atoms, 1 defect position): 31 s on 16 vCPUs (AMD EPYC).", "r²SCAN relaxation in a fixed cell, 3 runs (3×3×3 k-mesh): from 32 s (59 atoms, 5 steps) to 84 s (60 atoms, 4 steps) on 16 vCPUs (AMD EPYC), summing to 3.2 min.", "r²SCAN single point, 6 runs (59 atoms): from 26 s (3×3×3 k-mesh) to 4.8 min (3×3×3 k-mesh, spin-polarised) on 16 vCPUs (AMD EPYC), summing to 13 min.", "r²SCAN single point, 2 runs (10 atoms): 11 s (162 k-points) and 26 s (768 k-points) on 4 vCPUs (AMD EPYC).", "Together these used 4.6 vCPU-hours.", "Its runs, timed or not, include those on the perfect crystal, but not any shared ones behind its element's energy."]}}